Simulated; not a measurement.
{"formula": "La2CoScO6", "space_group": "Fm-3m", "property": "band gap under pressure", "method": {"name": "r²SCAN+U (U = 2.3 eV on Co), from cells of slightly less and more volume with the shape and atoms relaxed, at 0 K", "program": "dft", "known_error": "In our tests of r²SCAN on nine mostly stiff crystals without moments, the gap's dE/d ln V was on average 1.0 eV from the measured one and its dE/dP 7 meV per GPa, though a soft crystal's error per GPa can be many times that."}, "notes": ["The remaining notes are on the crystal's structure and ground state.", "In a compound of low-spin Fe, Co or Ni without moments, the gap in r²SCAN+U can be too wide as well as too narrow."], "caution": "Some of these results are doubtful; see the notes after them.", "values": {"gap_slope_with_pressure_meV_per_GPa": null, "gap_slope_with_log_volume_eV": null, "least_direct_gap_slope_with_log_volume_eV": -2.42, "hydrostatic_bulk_modulus_GPa": 197}, "structure": {"cell": {"a": 7.802}, "sites": [["La", "8c", 0.25, 0.25, 0.25], ["Co", "4a", 0, 0, 0], ["Sc", "4b", 0.5, 0.5, 0.5], ["O", "24e", 0.2408, 0, 0]], "relaxed_in": "r²SCAN+U (U = 2.3 eV on Co)", "starting_structure": "a calculated one from the Alexandria database"}, "ground_state": {"method": "r²SCAN+U", "program": "dft", "energy_above_hull_meV_per_atom": 44, "band_gap_eV": 3.27, "magnetic_order": "none"}, "notes_on_the_results": {"notes": ["With 2% less and more volume (steps of 0.02 in ln V), and the shape and atoms relaxed, the pressure changes by +4.11 and −3.77 GPa, which is a bulk modulus of 197 GPa.", "The r²SCAN+U gap changes by −13 meV when squeezed and by +3 meV when stretched. Those make no single slope. The squeezed side alone gives a dE/d ln V of 0.67 eV and the stretched side 0.15, and neither counts as a result.", "The least direct gap changes by +48 meV when squeezed and by −48 meV when stretched, so its dE/d ln V is −2.42 eV and its dE/dP is 12.3 meV per GPa.", "The remaining notes are on the crystal's structure and ground state.", "The crystal lies 44 meV per atom above another structure of this formula, one from our own calculations in space group P2_1/c."]}, "run_times": {"this_property": ["r²SCAN+U relaxation in a fixed cell, 3 runs (10 atoms, 7×7×7 k-mesh): from 9 s (1 step) to 13 s (3 steps) on 4 vCPUs (Intel Xeon), summing to 34 s.", "r²SCAN+U single point with band energies, 3 runs (10 atoms, 7×7×7 k-mesh, bands at 21 k-points): 9 s each on 4 vCPUs (Intel Xeon), summing to 27 s.", "Together these used 4.1 vCPU-minutes."]}}